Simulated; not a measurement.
{"formula": "K3AlO3", "space_group": "C2/m", "property": "electronic permittivity and Born charges", "method": {"name": "HSE06 perturbation theory, with the ions held, on the structure from r²SCAN", "program": "dft", "known_error": "In our tests of HSE06 on 19 crystals without moments, the electronic permittivity was typically 2% from the measured one, and at worst 35% too low."}, "notes": ["The indices and the reflectance, at normal incidence, hold well below the gap and above the vibrations, and the polarisability is by Clausius and Mossotti's relation. A single permittivity is a mean over directions, and the single index and the reflectance follow from the mean electronic permittivity. The principal indices are listed lowest first, and the birefringence is their spread.", "Tensors have x along a and y in the plane of a and b, and a Born tensor is that of the atom at its site's listed position, with a row for each direction of the field. An element's sites are numbered in the structure's order.", "The structure's stability wasn't tested in HSE06.", "The remaining notes are on the crystal's structure and ground state.", "The gap in r²SCAN is typically 20 to 30% too narrow, by our tests."], "caution": "The crystal's structure or ground state is in some doubt; see the notes after the results.", "values": {"electronic_permittivity": 2.51, "refractive_index": 1.58, "principal_refractive_indices": [1.576, 1.583, 1.595], "birefringence": 0.019, "reflectance_below_the_gap": 0.051, "electronic_polarisability_Å3_per_formula_unit": 9.6, "electronic_permittivity_tensor": [[2.51, 0, 0.03], [0, 2.51, 0], [0.03, 0, 2.51]], "born_charges_e": [{"site": "K1", "mean": 1.15, "tensor": [[1.09, 0, -0.03], [0, 1.17, 0], [-0.03, 0, 1.18]]}, {"site": "K2", "mean": 1.11, "tensor": [[1.15, 0, -0.03], [0, 1.14, 0], [-0.02, 0, 1.04]]}, {"site": "K3", "mean": 1.12, "tensor": [[1.23, 0, -0.04], [0, 1.0, 0], [-0.03, 0, 1.13]]}, {"site": "Al", "mean": 2.12, "tensor": [[2.06, 0, 0.49], [0, 2.14, 0], [0.51, 0, 2.14]]}, {"site": "O1", "mean": -1.83, "tensor": [[-2.03, 0, 0.02], [0, -1.41, 0], [-0.03, 0, -2.03]]}, {"site": "O2", "mean": -1.84, "tensor": [[-1.75, -0.16, -0.21], [-0.17, -2.02, -0.15], [-0.2, -0.14, -1.74]]}]}, "structure": {"cell": {"a": 6.977, "b": 10.969, "c": 6.433, "beta": 102.7}, "sites": [["K", "4g", 0, 0.1952, 0], ["K", "4h", 0, 0.2659, 0.5], ["K", "4i", 0.3718, 0, 0.1472], ["Al", "4i", 0.1623, 0, 0.6455], ["O", "4i", 0.0993, 0, 0.3541], ["O", "8j", 0.2171, 0.3687, 0.2378]], "relaxed_in": "r²SCAN", "starting_structure": "a calculated one from the Materials Project"}, "ground_state": {"method": "r²SCAN", "program": "dft", "energy_above_hull_meV_per_atom": 0, "magnetic_order": "none"}, "notes_on_the_results": {"notes": ["The remaining notes are on the crystal's structure and ground state.", "Learned potentials relaxed some other structures of this formula and put them higher, and DFT didn't calculate them, so one may still be lower."]}, "run_times": {"this_property": ["HSE06 single point (14 atoms, 12 k-points): 9 s on 16 vCPUs (AMD EPYC).", "HSE06 DFPT permittivity and Born charges with their ground state (14 atoms, 12 k-points, further k-points of its own for the field's response): 35 s on 16 vCPUs (AMD EPYC).", "Together these used 12 vCPU-minutes."]}}